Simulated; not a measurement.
{"formula": "K2Tl2S3", "space_group": "C2/m", "property": "electric field gradients and quadrupole couplings", "method": {"name": "r²SCAN+rVV10", "program": "dft", "known_error": "In our tests on 74 crystals, 83 quadrupole couplings of various elements lay typically 10% from the measured ones, and within 25% four times in five, though small ones can be far off."}, "notes": ["The gradients are for atoms at rest. Vzz is the tensor's principal value of largest size. A coupling is the size of eQVzz/h, for the isotope's tabulated quadrupole moment Q (Stone, IAEA, INDC(NDS)-0833, 2021). A site's number counts its element's sites in the structure's order.", "Spin–orbit coupling is left out, which can move the gradients at and beside Tl. In our tests it moved some heavy elements' by next to nothing, and Bi's in Bi₂Se₃ by over half.", "We haven't compared a gradient at Tl with measurement, so the known error doesn't cover it.", "The remaining notes are on the crystal's structure and ground state.", "Without spin–orbit coupling, a narrow gap in r²SCAN+rVV10 of a compound of Sb, Te, Hg or Tl can be too wide as well as too narrow."], "caution": "Some of these results are doubtful; see the notes after them.", "structure": {"cell": {"a": 15.083, "b": 4.276, "c": 7.423, "beta": 111}, "sites": [["K", "4i", 0.3866, 0, 0.1414], ["Tl", "4i", 0.156, 0, 0.3166], ["S", "2a", 0, 0, 0], ["S", "4i", 0.2268, 0, 0.7085]], "relaxed_in": "r²SCAN+rVV10", "starting_structure": "a calculated one from the Alexandria database"}, "values": {"sites": {"K": {"Vzz_1e21_V_per_m2": 2.98, "asymmetry": 0.28, "Vzz_axis": "towards a neighbouring S", "isotope": "39K", "quadrupole_coupling_size_MHz": 4.35, "highest_NQR_line_MHz": 2.2}, "Tl": {"Vzz_1e21_V_per_m2": -22.7, "asymmetry": 0.01}, "S1": {"Vzz_1e21_V_per_m2": 25.9, "asymmetry": 0.09, "isotope": "33S", "quadrupole_coupling_size_MHz": 43.5, "highest_NQR_line_MHz": 21.8}, "S2": {"Vzz_1e21_V_per_m2": -2.81, "asymmetry": 0.98, "isotope": "33S", "quadrupole_coupling_size_MHz": 4.72, "highest_NQR_line_MHz": 2.71}}}, "ground_state": {"method": "r²SCAN+rVV10", "program": "dft", "energy_above_hull_meV_per_atom": 80, "magnetic_order": "none"}, "notes_on_the_results": {"notes": ["Where the asymmetry is near 1, Vzz's sign and axis say little."]}, "run_times": {"this_property": ["r²SCAN+rVV10 single point with electric field gradients (7 atoms, 200 k-points): 32 s on 4 vCPUs (Intel Xeon)."]}}